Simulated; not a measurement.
{"formula": "CaIn2Si2O8", "space_group": "P2_1/c", "property": "band gap under pressure", "method": {"name": "r²SCAN, from cells of slightly less and more volume with the shape and atoms relaxed, at 0 K", "program": "dft", "known_error": "In our tests of r²SCAN on nine mostly stiff crystals without moments, the gap's dE/d ln V was on average 1.0 eV from the measured one and its dE/dP 7 meV per GPa, though a soft crystal's error per GPa can be many times that."}, "notes": ["The remaining notes are on the crystal's structure and ground state.", "The gap in r²SCAN is typically 20 to 30% too narrow, by our tests."], "caution": "Some of these results are doubtful; see the notes after them.", "structure": {"cell": {"a": 5.008, "b": 8.977, "c": 9.21, "beta": 114.87}, "sites": [["Ca", "2a", 0, 0, 0], ["In", "4e", 0.0616, 0.1099, 0.66], ["Si", "4e", 0.3578, 0.6722, 0.2427], ["O", "4e", 0.1861, 0.6698, 0.7136], ["O", "4e", 0.2564, 0.5516, 0.3426], ["O", "4e", 0.2606, 0.5823, 0.0714], ["O", "4e", 0.289, 0.1983, 0.1651]], "relaxed_in": "r²SCAN", "starting_structure": "a calculated one from the Open Quantum Materials Database"}, "values": {"gap_slope_with_pressure_meV_per_GPa": 32.5, "gap_slope_with_log_volume_eV": -2.58, "least_direct_gap_slope_with_log_volume_eV": null, "hydrostatic_bulk_modulus_GPa": 79.5}, "ground_state": {"method": "r²SCAN", "program": "dft", "energy_above_hull_meV_per_atom": 83, "band_gap_eV": 3.49, "magnetic_order": "none"}, "notes_on_the_results": {"notes": ["With 2% less and more volume (steps of 0.02 in ln V), and the shape and atoms relaxed, the pressure changes by +1.64 and −1.54 GPa, which is a bulk modulus of 79.5 GPa. Each 1% of volume changes a by 0.52%, b by 0.26% and c by 0.32%, and the angles too.", "The r²SCAN gap changes by +50 meV when squeezed and by −54 meV when stretched, so dE/d ln V is −2.58 eV and dE/dP is 32.5 meV per GPa.", "The least direct gap changes by +47 meV when squeezed and by −55 meV when stretched. Those make no single slope. The squeezed side alone gives a dE/d ln V of −2.35 eV and the stretched side −2.76, and neither counts as a result.", "The remaining notes are on the crystal's structure and ground state.", "The crystal's relaxation began in space group P2_1 with 26 atoms in the primitive cell, and ended within 0.03 Å of the higher symmetry of space group P2_1/c."]}, "run_times": {"this_property": ["r²SCAN relaxation in a fixed cell, 7 runs (26 atoms, 108 k-points): from 31 s (1 step) to 85 s (5 steps) on 16 vCPUs (Intel Xeon), summing to 7.3 min.", "r²SCAN single point with band energies, 3 runs (26 atoms, 36 k-points): from 21 s (bands at 53 k-points) to 40 s (bands at 55 k-points) on 16 vCPUs (Intel Xeon), summing to 87 s.", "Together these used 2.3 vCPU-hours."]}}